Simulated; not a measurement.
{"material": "amorphous Si₆₂B₁₇Y₁₁Al₁₀ oxynitride with 20% N", "nominal_atomic_percent": {"Al": 3.78, "B": 6.43, "N": 12.44, "O": 49.76, "Si": 23.44, "Y": 4.16}, "how_its_cells_were_made": "The learned potential PET-MAD-S 1.6 cooled 6 melts of about 100 atoms (starting temperature 4000 to 4300 K) at 110 to 120 K/ps, with its pressure corrected to DFT's, to 45% of their starting temperature, and then to 300 K in a few ps. VASP, in r²SCAN+rVV10 without spin, then relaxed each glass's atoms and volume at 0 K. Springs kept the hot anions from pairing. So fast a quench leaves more disorder than a real glass has, and the composition may really crystallise or unmix.", "cell": "Number 1 of 6. One cell's values scatter about the glass's.", "atoms_in_the_cell": {"Al": 4, "B": 6, "N": 12, "O": 49, "Si": 23, "Y": 4}, "structure": {"method": "A learned potential's quench, last relaxed in r²SCAN+rVV10 by our DFT code.", "cubic_cell_side_angstrom": 10.791, "positions_angstrom": {"Al": [[7.06, 5.22, 1.55], [8.86, 5.33, 9.42], [5.79, 5.92, 7.94], [5.71, 0.51, 2.6]], "B": [[0.76, 6.54, 9.5], [0.57, 7.22, 5.79], [3.02, 1.68, 9.1], [1.64, 6.32, 1.12], [1.58, 4.74, 5.94], [10.7, 6.34, 7.39]], "N": [[4.6, 2.03, 3.1], [4.11, 3.32, 0.54], [10.7, 8.58, 2.13], [1.32, 7.92, 4.8], [0.68, 6.76, 0.15], [1.23, 6.23, 2.53], [2.89, 5.69, 0.71], [10.26, 7.57, 6.76], [10.53, 5.79, 8.75], [8.12, 9.05, 8.04], [0.77, 5.83, 6.32], [3.98, 2.68, 8.64]], "O": [[3.21, 8.95, 7.42], [4.38, 4.87, 2.86], [1.8, 4.41, 4.63], [5.73, 6.26, 1.15], [1.5, 3.64, 10.25], [10.29, 4.38, 3.2], [9.16, 6.42, 1.62], [1.24, 9.73, 8.88], [8.6, 10.44, 0.78], [9.81, 10.18, 6.21], [9.28, 7.96, 10.34], [1.78, 1.45, 8.52], [10.69, 0.97, 10.18], [6.46, 2.68, 10.1], [3.04, 0.81, 10.19], [5.81, 7.18, 4.11], [8.86, 1.51, 4.92], [5.81, 0.02, 0.88], [7.64, 6.5, 8.93], [3.47, 8.7, 10.0], [8.84, 2.25, 0.61], [5.45, 4.85, 9.26], [9.85, 6.84, 4.04], [7.74, 5.29, 3.27], [1.46, 10.14, 0.51], [4.75, 9.96, 3.06], [6.01, 0.67, 4.97], [7.35, 1.05, 2.86], [10.62, 0.6, 2.02], [6.86, 8.78, 10.41], [8.06, 4.71, 0.16], [8.84, 3.56, 9.04], [3.72, 7.63, 2.25], [4.74, 4.74, 6.76], [1.73, 7.13, 8.73], [5.26, 8.69, 5.95], [4.03, 2.41, 5.87], [7.93, 8.51, 5.45], [6.41, 3.63, 1.87], [2.16, 3.93, 6.96], [2.11, 9.95, 2.9], [7.81, 0.8, 7.08], [7.37, 0.41, 9.55], [6.67, 6.35, 6.35], [5.59, 10.21, 7.97], [5.24, 7.51, 8.27], [6.52, 2.94, 4.8], [1.85, 3.62, 2.09], [10.28, 1.93, 7.05]], "Si": [[7.13, 10.32, 0.09], [2.52, 4.01, 0.61], [1.39, 0.25, 9.84], [7.93, 8.05, 9.41], [4.85, 3.37, 2.09], [10.12, 7.54, 0.87], [5.02, 3.43, 9.85], [4.22, 6.2, 1.69], [3.76, 3.47, 7.1], [0.46, 7.53, 3.42], [4.83, 8.85, 7.53], [7.19, 10.52, 8.1], [0.79, 10.06, 2.01], [2.41, 8.61, 8.83], [9.09, 8.78, 6.62], [5.05, 1.99, 4.73], [1.13, 4.62, 3.14], [7.96, 3.14, 10.39], [9.68, 0.87, 0.72], [7.38, 1.52, 4.37], [6.52, 7.74, 5.44], [9.3, 0.92, 6.38], [9.29, 5.67, 3.1]], "Y": [[0.32, 3.17, 8.53], [3.69, 9.69, 1.06], [5.89, 5.08, 4.65], [3.55, 8.67, 4.19]]}}, "density": {"method": "The volume that VASP's r²SCAN+rVV10 gave after the learned potential's quench.", "known_error": "It was 4% from the measured density (root mean square) in 45 oxide glasses and dense films.", "g_per_cm3": 2.81}, "thermal_conductivity": {"method": "Calculated by the harmonic theory of Allen and Feldman, in r²SCAN+rVV10 without spin, by our plane-wave PAW DFT code. That relaxed the cell's atoms again at its volume, to 0.003 eV/Å, and found its force constants by perturbation theory, at 500 eV and Γ. They were interpolated to 4×4×4 wavevectors, with the long-ranged forces of the Born charges. A mode's diffusivity sums its couplings to the others by the heat flux, and we gave that sum's delta function a Gaussian's standard deviation of 1.6 meV, which is four spacings of the lower half of the modes. The modes have Bose–Einstein statistics, and the structure is frozen at every temperature. Anharmonicity, the long free paths of sound waves, any electrons' heat and a film's interfaces are left out.", "known_error": "It usually reads low, and it failed its check on films. For about 55 bulk oxide glasses at room temperature, it gave a median 0.8 of the measured value, and 0.65 to 1.1 for eight in ten. About a quarter of those were measured as diffusivities, which we multiplied by our own heat capacities. For 19 oxide and nitride films the median was 0.8 too, but that range was 0.5 to 1.6, and it predicted the changes between one laboratory's films no better than assuming none. In–Zn and In–Ga–Zn oxides read 0.45 to 0.75, and no oxide of Hf or Zr could be checked. Other temperatures are nearly unchecked, and the cold values can be much lower still, as Si₃N₄'s was at 100 K.", "at_300_k_w_per_m_k": 0.819, "along_x_y_and_z_at_300_k_w_per_m_k": [0.896, 0.762, 0.798], "by_temperature_w_per_m_k": {"100 K": 0.376, "150 K": 0.541, "200 K": 0.661, "250 K": 0.751, "300 K": 0.819, "400 K": 0.914, "500 K": 0.975, "600 K": 1.01}}, "dielectric_response": {"method": "Perturbation theory in r²SCAN+rVV10 by our DFT code, on a shifted 2×2×2 mesh, with the ions' part from the harmonic modes at Γ. One soft mode can dominate that part in a cell.", "known_error": "These weren't themselves checked against measurements. In 356 oxide cells both constants were a median 2% above those of a method in VASP, whose static constant erred by about 25% against measured oxides. That one was 1.6 to 1.8 times too high for five of nine films with much La or Zr, and only 0.4 to 0.6 of the four highest measured constants, those of Nb₂O₅, SrTa₂O₆, LaLuO₃ and a bismuth borate.", "electronic_dielectric_constant": 2.72, "static_dielectric_constant": 6.51, "mean_born_charges_e": {"Al": 2.76, "B": 2.06, "N": -2.05, "O": -1.75, "Si": 3.15, "Y": 3.65}}, "run_times": ["r²SCAN+rVV10 relaxation, perturbation theory with a field and Allen–Feldman sums in our DFT code (98 atoms): 396 s on 16 vCPUs (AMD EPYC)."]}